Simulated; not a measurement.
{"formula": "ScRu4Ga3", "space_group": "Pmmm", "property": "magnetic moments under pressure", "method": {"name": "r²SCAN, from cells of slightly less and more volume with the shape and atoms relaxed, at 0 K", "program": "dft", "known_error": "In our tests of r²SCAN on three strongly magnetic metals, the net moment's fall with pressure was within 12% of the measured one in two of them, but three times too small in YFe₂, and in 29 crystals whose d ln m/d ln V was 1 or more, another meta-GGA found no magnetic order in half, and typically differed by a factor of two in the rest."}, "notes": ["The remaining notes are on the crystal's structure and ground state.", "r²SCAN can give a metal moments that are too large, or that the real one lacks, and can choose the wrong order."], "caution": "The crystal's structure or ground state is in some doubt; see the notes after the results.", "structure": {"cell": {"a": 3.098, "b": 4.26, "c": 8.578}, "sites": [["Sc", "1a", 0, 0, 0], ["Ru", "1f", 0.5, 0.5, 0], ["Ru", "1h", 0.5, 0.5, 0.5], ["Ru", "2s", 0.5, 0, 0.2654], ["Ga", "1c", 0, 0, 0.5], ["Ga", "2r", 0, 0.5, 0.2462]], "relaxed_in": "r²SCAN", "starting_structure": "a calculated one from the Alexandria database"}, "values": {"log_moment_slope_with_log_volume": 3.54, "hydrostatic_bulk_modulus_GPa": 198}, "ground_state": {"method": "r²SCAN", "program": "dft", "energy_above_hull_meV_per_atom": 25, "magnetic_order": "ferromagnetic", "kind_of_order_is_decided_in_this_method": false}, "notes_on_the_results": {"notes": ["With 2% less and more volume (steps of 0.02 in ln V), and the shape and atoms relaxed, in the same magnetic order, the pressure changes by +4.15 and −3.78 GPa, which is a bulk modulus of 198 GPa. Each 1% of volume changes a by 0.36%, b by 0.32% and c by 0.32%.", "The integral of the spin density's size, which is 0.17 μB per atom, changes by −7.48% when squeezed and by +6.68% when stretched, so d ln m/d ln V is 3.54. The net moment changes by −0.078 and +0.069 μB per formula unit.", "The remaining notes are on the crystal's structure and ground state.", "The magnetic order is undecided, since the lowest states are too close to rank with confidence.", "The ground state leaves out spin–orbit coupling, which is strong on Ru, and can change or remove the moments, and with them the order and any gap."]}, "run_times": {"this_property": ["r²SCAN relaxation in a fixed cell, 6 runs (8 atoms, 704 k-points, spin-polarised): from 14 s (3 steps) to 41 s (4 steps) on 16 vCPUs (AMD EPYC), summing to 2.6 min."]}}